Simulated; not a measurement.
{"formula": "Ti6Ni5Cu", "space_group": "P-1", "property": "relaxed structure and formation energy", "method": {"name": "r²SCAN", "program": "dft", "known_error": "On magnetic metals in our tests, it missed measured formation enthalpies by 0.08 eV per atom and volumes by 2% on average. Its competing phases and elements may have used any of our builds. Put on one zero, their energies agreed within 0.13 meV per atom in nine of ten, but about one magnetic run in fifty ended in another state."}, "notes": ["A learned potential took the relaxation's first steps, and DFT finished it. No distortion of lower symmetry was looked for, except any that an order of spins or orbitals brings, so the crystal may be unstable against one.", "The hull is built from a list of measured and predicted phases of these elements, in the same method. Most of those were relaxed by a learned potential and then loosely by DFT, which in a few left the potential's cell as it was.", "In our tests the cohesive energies of 22 transition metals missed by 0.4 eV per atom on average, and a compound carries its elements' errors in proportion.", "The states at the Fermi level are averaged over about 0.1 eV.", "A label such as Ti1 counts that element's sites, in the structure's order.", "The formation energy is relative to ω-Ti (lower in r²SCAN than its usual form), ferromagnetic fcc Ni and fcc Cu.", "Our list of phases has no other structure of this formula, so none was compared.", "r²SCAN can give a metal moments that are too large, or that the real one lacks, and can choose the wrong order."], "caution": "Some of these results are doubtful; see the notes after them.", "values": {"formation_energy_eV_per_atom": -0.322, "energy_above_hull_meV_per_atom": 35, "cohesive_energy_eV_per_atom": 4.93, "band_gap_eV": 0.0, "states_at_fermi_level_per_eV_per_atom": 0.78, "unenhanced_sommerfeld_coefficient_mJ_per_K2_per_mol_of_atoms": 1.83, "density_g_per_cm3": 6.58, "volume_Å3_per_atom": 13.54, "magnetic_order": "antiferromagnetic", "kind_of_order_is_decided_in_this_method": false, "net_moment_μB_per_formula_unit": 0.0, "dimensions_of_bonding": 3, "is_polar": false, "nearest_neighbours_Å": {"Ti–Ni": 2.4, "Ti–Cu": 2.58, "Ti–Ti": 2.65}, "neighbours": {"Ti1": "7 Ni at 2.40 to 2.61 Å, 1 Cu at 2.58 Å and 6 Ti at 2.78 to 3.18 Å", "Ti2": "6 Ti at 2.65 to 3.18 Å, 7 Ni at 2.66 to 3.00 Å and 1 Cu at 2.71 Å", "Ti3": "6 Ni at 2.47 to 2.68 Å, 2 Cu at 2.66 and 2.69 Å and 6 Ti at 2.88 to 3.23 Å", "Ni1": "8 Ti at 2.52 to 2.73 Å and 4 Ni (2 at 2.74 and 2 at 3.04 Å)", "Ni2": "8 Ti (7 at 2.40 to 2.66 and 1 at 3.00 Å) and 4 Ni at 2.61 to 3.04 Å", "Ni3": "8 Ti at 2.43 to 2.97 Å, 2 Ni at 2.61 and 2.79 Å and 2 Cu at 2.73 and 3.02 Å", "Cu": "8 Ti at 2.58 to 2.71 Å and 4 Ni (2 at 2.73 and 2 at 3.02 Å)"}, "lowest_mixture_of_other_formulas": [{"formula": "TiNi", "space_group": "Cmcm", "share_of_atoms": 0.833, "formation_energy_eV_per_atom": -0.4, "structure_is_from": "the Materials Project"}, {"formula": "TiCu", "space_group": "P4/nmm", "share_of_atoms": 0.167, "formation_energy_eV_per_atom": -0.143, "structure_is_from": "the Materials Project"}], "energy_above_that_mixture_meV_per_atom": 35}, "structure": {"cell": {"a": 4.258, "b": 6.271, "c": 7.145, "alpha": 115.98, "beta": 106.54, "gamma": 90.44}, "sites": [["Ti", "2i", 0.1351, 0.4072, 0.3299], ["Ti", "2i", 0.178, 0.9299, 0.3646], ["Ti", "2i", 0.4722, 0.2249, 0.9581], ["Ni", "1a", 0, 0, 0], ["Ni", "2i", 0.393, 0.7998, 0.6815], ["Ni", "2i", 0.395, 0.3864, 0.6865], ["Cu", "1c", 0, 0.5, 0]], "relaxed_in": "r²SCAN", "before_relaxation": {"source": "a calculated one from the Alexandria database", "space_group": "P-1", "cell": {"a": 4.289, "b": 6.301, "c": 7.197, "alpha": 115.87, "beta": 106.62, "gamma": 90.36}, "sites": [["Ti", "2i", 0.1357, 0.4066, 0.3293], ["Ti", "2i", 0.1757, 0.9289, 0.3629], ["Ti", "2i", 0.4744, 0.2257, 0.9603], ["Ni", "1a", 0, 0, 0], ["Ni", "2i", 0.3875, 0.8014, 0.6772], ["Ni", "2i", 0.3907, 0.3824, 0.6846], ["Cu", "1c", 0, 0.5, 0]]}}, "notes_on_the_results": {"notes": ["The magnetic order is undecided, since the lowest states are too close to rank with confidence."]}, "run_times": {"relaxation_and_ground_state": ["The learned potential PET-OMat, first guess at the structure, which DFT may not use (12 atoms): 14 s on 4 vCPUs (AMD EPYC).", "r²SCAN single point (12 atoms, 72 k-points, spin-polarised): 28 s on 4 vCPUs (AMD EPYC).", "r²SCAN single point, 27 runs: from 6 s (12 atoms, 200 k-points, light settings) to 2.9 min (48 atoms, 72 k-points, spin-polarised, light settings) on 16 vCPUs, summing to 26 min.", "r²SCAN relaxation (12 atoms, 288 k-points, spin-polarised, 6 steps): 96 s on 16 vCPUs (Intel Xeon).", "r²SCAN single point with band energies, 2 runs (24 atoms, 280 k-points, spin-polarised): 2.1 min (bands at 205 k-points) and 7.0 min (bands at 204 k-points) on 16 vCPUs.", "Together these used 9.7 vCPU-hours."]}}